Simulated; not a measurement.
{"formula": "TeSe", "space_group": "I4/mmm", "property": "orbital make-up of the electronic states", "method": {"name": "r²SCAN+rVV10, with Löwdin's projections of the states", "program": "our DFT code", "known_error": "In our tests on 61 crystals, our DFT code and VASP agreed within 0.05 eV on a centre and 1 point on a share nine times in ten, but another choice of orbitals often changes a share by 10 to 60% of itself, and typically moves a centre by 0.1 eV, or by 0.3 for an early metal's d and 0.7 for a metal's p."}, "notes": ["Our DFT code projects the states on free atoms' orbitals, made orthogonal by Löwdin's method, and our own script averages over energy, so counts and shares are approximate.", "A shell's centre is the mean energy of the middle 80% of its filled states, over all its element's atoms, and its marks are the means around their 10% and 90% points. Its count includes its share of the bonds, so a formally empty shell has one too.", "Energies are from the Fermi level, and states are counted down to −17 eV. A shell may have gaps between its marks, so its centre is a mean and needn't be a level. Weight in a distant band can pull a mark far out, and the centre too.", "Densities of states are of both spins, and are converged to about 5%, except beside narrow peaks and in dips. Those at the Fermi level are averaged over about 0.1 eV, so beside a steep edge they take in its tail.", "The rest of the states lies in shells that aren't named, such as most elements' outer s, or in no orbital, as between the atoms.", "These states are calculated without spin–orbit coupling, which would split Se 4p and Te 5p."], "caution": "The crystal's structure or ground state is in some doubt; see the notes after the results.", "structure": {"cell": {"a": 4.1, "c": 12.959}, "sites": [["Te", "4e", 0, 0, 0.1166], ["Se", "4e", 0, 0, 0.3687]], "relaxed_in": "r²SCAN+rVV10", "starting_structure": "a calculated one from the Alexandria database"}, "values": {"filled_shells": {"Te 5s": {"electrons_per_atom": 1.9, "centre_eV": -11.69, "lower_mark_eV": -14.3, "upper_mark_eV": -6.4}, "Te 5p": {"electrons_per_atom": 3.7, "centre_eV": -3.74, "lower_mark_eV": -8.0, "upper_mark_eV": -0.8}, "Se 4p": {"electrons_per_atom": 4.3, "centre_eV": -3.29, "lower_mark_eV": -6.7, "upper_mark_eV": -0.8}}, "states_at_the_fermi_level_per_eV_per_atom": 0.34, "mean_states_per_eV_per_atom_in_ranges_from_the_fermi_level": {"−1.5 to 0 eV": 0.55, "−0.3 to 0 eV": 0.39, "0 to 0.3 eV": 0.35, "0 to 1.5 eV": 0.52}, "shares_at_the_fermi_level_percent": {"Te 5p": 49, "Se 4p": 41, "Te 5s": 4, "the rest": 6}, "states_at_the_fermi_level_per_eV_per_atom_of_its_element": {"Te 5s": 0.026, "Te 5p": 0.33, "Se 4p": 0.28}}, "ground_state": {"method": "r²SCAN+rVV10", "program": "our DFT code", "energy_above_hull_meV_per_atom": 88, "magnetic_order": "none"}, "notes_on_the_results": {"notes": ["Within 1.5 eV of the Fermi level the density of states, per eV and atom and averaged over about 0.1 eV, is highest (0.75) at −0.70 eV. Within 1.5 eV of the Fermi level it is lowest (0.34) at the Fermi level.", "The remaining notes are on the crystal's structure and ground state.", "Another structure of this formula, one from the Materials Project in space group P1, whose strongest bonds, judged by their lengths, form chains, lies 86 meV per atom below the crystal."]}, "run_times": {"this_property": ["Our DFT code, r²SCAN+rVV10 single point with density of states (4 atoms, 9×9×9 k-mesh, 17×17×17 k-mesh for the density of states): 10 s on 16 vCPUs (AMD EPYC)."]}}